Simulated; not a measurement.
{"material": "amorphous SrO on monolayer MoSe₂", "family": "amorphous insulators on monolayer channels", "design": {"channel": "MoSe2", "host": "Sr", "guest": null, "share": 0.4, "nitrogen": 0}, "what": "one periodic stack of amorphous SrO and monolayer MoSe₂, with two interfaces", "formula": "Mo12Sr60H8O64Se24", "method": "A stack is periodic, with one perfect trigonal prismatic sheet of 12 formula units between the two faces of a film of the insulator. The film was melted and quenched alone by the learned potential PET-MAD, with every mass set to 25 u, and four hydrogens on each face, which extra anions balance (two H₂O in an oxide). Restraints kept it within 21 Å, the anions apart, and each hydrogen on an anion near its face. That potential, with D3's dispersion, laid the sheet on the film and set the stack's height. Then r²SCAN+rVV10 relaxed its atoms for up to about eight steps at Γ, and r²SCAN at one other k-point lined up the sheet and the film's middle by the potentials at their atoms. The insulator's edges are medians over 6 cells of the glass alone, which PET-MAD quenched and r²SCAN relaxed. They are from PBE0 with 1/ε∞ of exact exchange, in one snapshot of PET-MAD's zero-point and 300 K vibrations. The sheet is cut from the 2H crystal, as r²SCAN+rVV10 relaxes that. Its edges are the free sheet's in HSE06, each moved as spin–orbit coupling moves r²SCAN's. The code is our DFT code, but for the crystal, the spin–orbit shifts and the glass's ε∞, which are VASP's.", "check_against_measurements": {"summary": "This method failed its check, against 20 barriers for holes by photoemission on MoS₂ and WS₂ of one or more layers. A change of insulator was 1.31 eV off (root mean square), where 0.5 was allowed and predicting no change gives 1.28. The values were 1.0 eV off, and the worst, one each of TiO₂ and ZnO, 2.5 eV. Three changes of channel on silica were 0.95 eV off, against 0.57. Six conduction edges by internal photoemission were from 0.4 eV too low to 1.4 eV too high. These figures are from before hydrogen was tethered to the anions in the melt. The channel's gap, which the barrier for electrons subtracts, is unchecked, as are the density, the permittivity and the bonds.", "properties": {}}, "caveats": ["The barriers rest on the dipoles of the film's faces, which the potential and the assumed amount of hydrogen set, and the standard errors leave that out. The potential feels no long-range field, and nothing keeps a film unpolarised. So a stack's barriers are for the film's middle, between faces whose own can differ by 2 eV. An insulator that is grown on a sheet may meet it quite differently, and its screening of the sheet's gap isn't included.", "A stack has a gap if r²SCAN gives it over 0.3 eV at its one k-point. The others are averaged in, and the mean is unsound if they are the majority.", "By our own rule, a cell is partly crystallised if its cations' strongest Bragg peak is over half a perfect crystal's. Glassy ones have 0.15 to 0.4 of it, and some lie between.", "The hybrid's gaps of these glasses can miss those of real films by about 2 eV either way. Silica's is 9.9 eV against a measured 8.9 (Afanas'ev and Stesmans, 2000).", "The quick quench leaves defects in some films, such as molecules of water, or silicon with under four anions."], "caution": "Some of these results are doubtful; see the notes after them.", "this_stack": {"electron_barrier_ev": 2.612, "hole_barrier_ev": -0.286, "r2scan_gap_at_one_k_point_ev": 0.049}, "mean_of_all_stacks": {"electron_barrier_ev": 2.133, "hole_barrier_ev": 0.194, "percent_with_a_gap": 53.333}, "partly_crystallised": false, "strongest_bragg_peak_of_the_cations": 0.368, "closest_pair_across_without_hydrogen": {"atoms": "Se–Sr", "angstrom": 3.09}, "hydrogens_on_no_anion": 0, "oxygens_with_two_or_more_hydrogens": 0, "quench_ps": 15.3, "structure_from_learned_potential": {"lattice_angstrom": [[11.46, 0.0, 0.0], [-5.73, 9.924, 0.0], [0.0, 0.0, 28.069]], "sites_fractional": [["Mo", 0.1706, 0.6699, 0.0554], ["Se", 0.8381, 0.3368, 0.9955], ["Se", 0.8379, 0.3388, 0.113], ["Mo", 0.3368, 0.0021, 0.0557], ["Se", 0.0057, 0.6717, 0.9963], ["Se", 0.0028, 0.6691, 0.1139], ["Mo", 0.1726, 0.1733, 0.0555], ["Se", 0.838, 0.8371, 0.9956], ["Se", 0.836, 0.8352, 0.1129], ["Mo", 0.3372, 0.5029, 0.0552], ["Se", 0.0052, 0.171, 0.9961], ["Se", 0.0035, 0.1708, 0.1137], ["Mo", 0.5057, 0.8379, 0.0553], ["Se", 0.1706, 0.5039, 0.9961], ["Se", 0.1708, 0.5035, 0.114], ["Mo", 0.5029, 0.3379, 0.0549], ["Se", 0.1692, 0.0043, 0.9976], ["Se", 0.169, 0.0036, 0.1136], ["Mo", 0.67, 0.6704, 0.0542], ["Se", 0.3369, 0.3368, 0.9958], ["Se", 0.3384, 0.3382, 0.1147], ["Mo", 0.8371, 0.0036, 0.0549], ["Se", 0.5031, 0.6702, 0.9961], ["Se", 0.5047, 0.6704, 0.1139], ["Mo", 0.6729, 0.1697, 0.055], ["Se", 0.3374, 0.836, 0.9965], ["Se", 0.3381, 0.8349, 0.114], ["Mo", 0.8374, 0.5039, 0.0544], ["Se", 0.5061, 0.1713, 0.9976], ["Se", 0.5049, 0.1703, 0.1132], ["Mo", 0.0032, 0.8356, 0.0551], ["Se", 0.6702, 0.5031, 0.9952], ["Se", 0.6707, 0.5051, 0.1126], ["Mo", 0.0046, 0.338, 0.0549], ["Se", 0.6713, 0.0034, 0.9957], ["Se", 0.6719, 0.0038, 0.1144], ["Sr", 0.1864, 0.7254, 0.8605], ["O", 0.6391, 0.6354, 0.8578], ["O", 0.7506, 0.4904, 0.7872], ["O", 0.4141, 0.911, 0.8777], ["O", 0.3003, 0.2378, 0.8622], ["Sr", 0.3925, 0.1975, 0.3116], ["O", 0.943, 0.5619, 0.886], ["O", 0.0037, 0.668, 0.4211], ["Sr", 0.3814, 0.8491, 0.3078], ["O", 0.2287, 0.0971, 0.6573], ["Sr", 0.0821, 0.1964, 0.617], ["Sr", 0.0733, 0.0386, 0.3354], ["O", 0.5575, 0.1041, 0.6662], ["Sr", 0.1731, 0.9205, 0.4311], ["Sr", 0.8623, 0.0452, 0.8099], ["Sr", 0.3124, 0.944, 0.704], ["Sr", 0.9359, 0.9734, 0.5108], ["O", 0.7033, 0.1833, 0.4543], ["Sr", 0.2984, 0.9673, 0.2125], ["Sr", 0.5977, 0.6183, 0.5135], ["Sr", 0.7645, 0.2166, 0.6186], ["O", 0.6024, 0.2378, 0.8709], ["Sr", 0.4909, 0.0763, 0.4083], ["O", 0.1133, 0.8851, 0.5158], ["Sr", 0.4885, 0.7339, 0.4062], ["Sr", 0.9454, 0.7864, 0.2314], ["O", 0.7032, 0.5156, 0.4568], ["O", 0.0636, 0.4826, 0.7793], ["Sr", 0.7135, 0.5248, 0.3081], ["O", 0.7935, 0.0844, 0.5532], ["O", 0.7057, 0.8499, 0.4567], ["Sr", 0.7104, 0.8533, 0.3041], ["Sr", 0.7472, 0.8721, 0.6043], ["O", 0.4603, 0.0683, 0.5522], ["O", 0.7641, 0.1802, 0.7716], ["Sr", 0.6022, 0.966, 0.5049], ["O", 0.259, 0.2978, 0.3504], ["O", 0.8158, 0.55, 0.2301], ["Sr", 0.1798, 0.5894, 0.4366], ["Sr", 0.0795, 0.3779, 0.3378], ["O", 0.9738, 0.9829, 0.5927], ["O", 0.1209, 0.5579, 0.5244], ["Sr", 0.5317, 0.0427, 0.8118], ["O", 0.8669, 0.1044, 0.6668], ["Sr", 0.7058, 0.1832, 0.3047], ["Sr", 0.6115, 0.301, 0.5106], ["Sr", 0.292, 0.4773, 0.5439], ["Sr", 0.1817, 0.2665, 0.4354], ["O", 0.9635, 0.7426, 0.6738], ["O", 0.5988, 0.9633, 0.3538], ["Sr", 0.9811, 0.1693, 0.2361], ["Sr", 0.4912, 0.4153, 0.4074], ["Sr", 0.9753, 0.3015, 0.7212], ["O", 0.547, 0.4106, 0.6749], ["O", 0.21, 0.4431, 0.6315], ["O", 0.1208, 0.2347, 0.5226], ["O", 0.4922, 0.7457, 0.259], ["O", 0.908, 0.4502, 0.3221], ["Sr", 0.8156, 0.7428, 0.4077], ["O", 0.7948, 0.6996, 0.5614], ["Sr", 0.9439, 0.9361, 0.7012], ["Sr", 0.1909, 0.3805, 0.8235], ["O", 0.6147, 0.8751, 0.7979], ["Sr", 0.4481, 0.586, 0.6687], ["O", 0.902, 0.1139, 0.3192], ["Sr", 0.6519, 0.3048, 0.7258], ["Sr", 0.2763, 0.8108, 0.5283], ["Sr", 0.089, 0.8769, 0.6081], ["O", 0.3729, 0.8483, 0.4495], ["Sr", 0.8195, 0.0751, 0.4053], ["O", 0.906, 0.8563, 0.7864], ["Sr", 0.0051, 0.5059, 0.2354], ["O", 0.964, 0.2353, 0.8668], ["O", 0.9027, 0.7911, 0.3187], ["Sr", 0.3388, 0.0539, 0.9039], ["Sr", 0.5169, 0.7561, 0.8744], ["Sr", 0.6224, 0.341, 0.2109], ["O", 0.8117, 0.2522, 0.2244], ["Sr", 0.8767, 0.73, 0.8628], ["Sr", 0.6578, 0.6797, 0.7689], ["O", 0.2588, 0.9592, 0.3488], ["O", 0.8737, 0.42, 0.6746], ["O", 0.3046, 0.6031, 0.8513], ["O", 0.5042, 0.3996, 0.264], ["O", 0.3636, 0.1805, 0.447], ["Sr", 0.9726, 0.6282, 0.7435], ["Sr", 0.2854, 0.143, 0.5251], ["O", 0.6047, 0.2969, 0.3581], ["O", 0.4576, 0.3703, 0.5525], ["O", 0.414, 0.1506, 0.7665], ["Sr", 0.3112, 0.664, 0.7658], ["O", 0.1208, 0.8997, 0.8767], ["O", 0.2, 0.8145, 0.7738], ["O", 0.493, 0.1011, 0.2563], ["Sr", 0.6509, 0.9661, 0.7146], ["Sr", 0.4522, 0.2243, 0.6216], ["Sr", 0.46, 0.8907, 0.6176], ["Sr", 0.3211, 0.2752, 0.7246], ["O", 0.82, 0.9167, 0.2249], ["Sr", 0.8575, 0.3704, 0.8308], ["Sr", 0.0794, 0.5506, 0.6185], ["O", 0.0049, 0.3351, 0.4233], ["O", 0.6057, 0.6371, 0.3577], ["O", 0.3704, 0.5183, 0.4556], ["O", 0.816, 0.4043, 0.5592], ["Sr", 0.3689, 0.4979, 0.2875], ["O", 0.6909, 0.7786, 0.6849], ["O", 0.1361, 0.3948, 0.2542], ["O", 0.509, 0.7503, 0.5634], ["O", 0.1482, 0.7634, 0.2487], ["O", 0.0086, 0.0086, 0.42], ["O", 0.4209, 0.795, 0.6956], ["Sr", 0.9195, 0.6238, 0.5109], ["O", 0.1625, 0.0738, 0.245], ["Sr", 0.0709, 0.7049, 0.335], ["Sr", 0.7658, 0.5618, 0.6343], ["Sr", 0.9327, 0.3, 0.5098], ["O", 0.3954, 0.5027, 0.7535], ["Sr", 0.1591, 0.0054, 0.8022], ["Sr", 0.5463, 0.4054, 0.8381], ["O", 0.2583, 0.633, 0.3514], ["Sr", 0.8198, 0.4073, 0.4059], ["O", 0.232, 0.7841, 0.6134], ["O", 0.0843, 0.173, 0.7617], ["H", 0.4991, 0.7526, 0.2248], ["H", 0.7616, 0.8912, 0.1976], ["H", 0.216, 0.1607, 0.2301], ["H", 0.7622, 0.1921, 0.1985], ["H", 0.9674, 0.2344, 0.9012], ["H", 0.6341, 0.2292, 0.9016], ["H", 0.9367, 0.543, 0.9196], ["H", 0.252, 0.2376, 0.8903]]}, "structure_after_r2scan": {"lattice_angstrom": [[11.46, 0.0, 0.0], [-5.73, 9.924, 0.0], [0.0, 0.0, 28.069]], "sites_fractional": [["Mo", 0.1348, 0.6905, 0.0529], ["Se", 0.8049, 0.3581, 0.9944], ["Se", 0.8061, 0.3608, 0.1119], ["Mo", 0.3019, 0.0229, 0.0532], ["Se", 0.9705, 0.6926, 0.993], ["Se", 0.9703, 0.692, 0.1124], ["Mo", 0.1405, 0.1933, 0.0538], ["Se", 0.8041, 0.8584, 0.9931], ["Se", 0.8039, 0.8571, 0.1107], ["Mo", 0.3036, 0.5239, 0.0535], ["Se", 0.9727, 0.1925, 0.9947], ["Se", 0.9711, 0.1911, 0.1122], ["Mo", 0.474, 0.8606, 0.0528], ["Se", 0.1375, 0.5243, 0.9938], ["Se", 0.1376, 0.5257, 0.1127], ["Mo", 0.4701, 0.3627, 0.0539], ["Se", 0.1375, 0.0262, 0.9937], ["Se", 0.1363, 0.0231, 0.1126], ["Mo", 0.6373, 0.6903, 0.0524], ["Se", 0.3043, 0.3591, 0.9939], ["Se", 0.3041, 0.3599, 0.1137], ["Mo", 0.8029, 0.025, 0.0528], ["Se", 0.4699, 0.691, 0.994], ["Se", 0.4721, 0.6924, 0.1119], ["Mo", 0.6407, 0.1892, 0.0537], ["Se", 0.3037, 0.8563, 0.9939], ["Se", 0.3041, 0.8557, 0.1112], ["Mo", 0.8043, 0.527, 0.0529], ["Se", 0.4745, 0.1958, 0.9968], ["Se", 0.4704, 0.1911, 0.1118], ["Mo", 0.9718, 0.8576, 0.0524], ["Se", 0.6371, 0.5246, 0.9932], ["Se", 0.639, 0.5275, 0.1127], ["Mo", 0.972, 0.3591, 0.0535], ["Se", 0.6382, 0.0252, 0.9928], ["Se", 0.6386, 0.0237, 0.1132], ["Sr", 0.1918, 0.7187, 0.8615], ["O", 0.641, 0.6231, 0.8593], ["O", 0.7645, 0.4922, 0.7905], ["O", 0.4197, 0.9048, 0.8817], ["O", 0.3002, 0.2277, 0.8624], ["Sr", 0.407, 0.195, 0.3135], ["O", 0.9549, 0.5509, 0.8889], ["O", 0.0168, 0.6631, 0.4212], ["Sr", 0.3964, 0.8462, 0.3072], ["O", 0.2394, 0.0907, 0.6573], ["Sr", 0.0882, 0.1886, 0.6161], ["Sr", 0.0867, 0.0345, 0.336], ["O", 0.564, 0.099, 0.6684], ["Sr", 0.1876, 0.915, 0.4316], ["Sr", 0.8685, 0.037, 0.8102], ["Sr", 0.3229, 0.9435, 0.7071], ["Sr", 0.9446, 0.9637, 0.512], ["O", 0.7179, 0.1813, 0.4552], ["Sr", 0.3033, 0.9742, 0.2153], ["Sr", 0.6066, 0.6151, 0.5121], ["Sr", 0.7696, 0.2086, 0.6189], ["O", 0.6035, 0.231, 0.8715], ["Sr", 0.5054, 0.0726, 0.4083], ["O", 0.125, 0.8803, 0.5167], ["Sr", 0.5007, 0.731, 0.4061], ["Sr", 0.9523, 0.7778, 0.2329], ["O", 0.7166, 0.5125, 0.4573], ["O", 0.0698, 0.4737, 0.7794], ["Sr", 0.7252, 0.5201, 0.3087], ["O", 0.8083, 0.0783, 0.5537], ["O", 0.7171, 0.8454, 0.4566], ["Sr", 0.7255, 0.8514, 0.3055], ["Sr", 0.7464, 0.8622, 0.6045], ["O", 0.4755, 0.0643, 0.5542], ["O", 0.768, 0.1722, 0.7727], ["Sr", 0.6126, 0.9622, 0.5055], ["O", 0.2732, 0.2936, 0.3512], ["O", 0.8244, 0.543, 0.2288], ["Sr", 0.193, 0.5816, 0.4367], ["Sr", 0.0934, 0.3725, 0.3381], ["O", 0.9746, 0.9686, 0.5973], ["O", 0.1302, 0.5488, 0.5236], ["Sr", 0.5385, 0.0357, 0.8136], ["O", 0.871, 0.0956, 0.6671], ["Sr", 0.7217, 0.1819, 0.3046], ["Sr", 0.6244, 0.2985, 0.5111], ["Sr", 0.3028, 0.4689, 0.5444], ["Sr", 0.1933, 0.2582, 0.4363], ["O", 0.9672, 0.7341, 0.6729], ["O", 0.6119, 0.9612, 0.3537], ["Sr", 0.9954, 0.1659, 0.2361], ["Sr", 0.5029, 0.4114, 0.4081], ["Sr", 0.9791, 0.2913, 0.7216], ["O", 0.5534, 0.4065, 0.6761], ["O", 0.2161, 0.4324, 0.6311], ["O", 0.1313, 0.2238, 0.5239], ["O", 0.5111, 0.7443, 0.2601], ["O", 0.922, 0.4473, 0.3215], ["Sr", 0.8285, 0.7386, 0.4082], ["O", 0.8064, 0.7013, 0.5598], ["Sr", 0.9456, 0.9255, 0.7], ["Sr", 0.1982, 0.3734, 0.8225], ["O", 0.6183, 0.8663, 0.7991], ["Sr", 0.4535, 0.5764, 0.6704], ["O", 0.9154, 0.1118, 0.3192], ["Sr", 0.6593, 0.3001, 0.7267], ["Sr", 0.2875, 0.7996, 0.5283], ["Sr", 0.1014, 0.8712, 0.6087], ["O", 0.3855, 0.8454, 0.4494], ["Sr", 0.8329, 0.0713, 0.4062], ["O", 0.9084, 0.8484, 0.7861], ["Sr", 0.0151, 0.5001, 0.2369], ["O", 0.9713, 0.2276, 0.8664], ["O", 0.9141, 0.7841, 0.3185], ["Sr", 0.34, 0.049, 0.903], ["Sr", 0.5243, 0.748, 0.8748], ["Sr", 0.63, 0.3356, 0.2106], ["O", 0.8252, 0.2488, 0.2219], ["Sr", 0.8756, 0.7033, 0.8572], ["Sr", 0.6615, 0.6737, 0.769], ["O", 0.2726, 0.9558, 0.348], ["O", 0.8778, 0.4116, 0.676], ["O", 0.3102, 0.5968, 0.8522], ["O", 0.5152, 0.3945, 0.2641], ["O", 0.3767, 0.1749, 0.4469], ["Sr", 0.9803, 0.6189, 0.7418], ["Sr", 0.2995, 0.1359, 0.5253], ["O", 0.6197, 0.2944, 0.3579], ["O", 0.4704, 0.3672, 0.552], ["O", 0.4199, 0.1447, 0.7686], ["Sr", 0.3173, 0.6578, 0.7667], ["O", 0.1207, 0.8894, 0.8789], ["O", 0.2042, 0.8076, 0.7766], ["O", 0.5079, 0.1025, 0.2546], ["Sr", 0.6562, 0.9598, 0.7158], ["Sr", 0.463, 0.2203, 0.6222], ["Sr", 0.4641, 0.8852, 0.6189], ["Sr", 0.3241, 0.2658, 0.7245], ["O", 0.8371, 0.9148, 0.2251], ["Sr", 0.8651, 0.363, 0.8312], ["Sr", 0.0798, 0.5368, 0.6164], ["O", 0.0183, 0.3297, 0.4232], ["O", 0.6175, 0.6319, 0.3576], ["O", 0.3821, 0.5131, 0.456], ["O", 0.8292, 0.4034, 0.5613], ["Sr", 0.3843, 0.4979, 0.2895], ["O", 0.6931, 0.7714, 0.6857], ["O", 0.1503, 0.3924, 0.254], ["O", 0.5141, 0.7484, 0.5624], ["O", 0.1577, 0.7624, 0.2479], ["O", 0.0198, 0.002, 0.4201], ["O", 0.4262, 0.7924, 0.698], ["Sr", 0.9319, 0.6202, 0.5104], ["O", 0.1813, 0.0871, 0.2466], ["Sr", 0.0857, 0.701, 0.3358], ["Sr", 0.7728, 0.5541, 0.633], ["Sr", 0.9437, 0.294, 0.5097], ["O", 0.4005, 0.4935, 0.7553], ["Sr", 0.1569, 0.9945, 0.8028], ["Sr", 0.5441, 0.3932, 0.8358], ["O", 0.2738, 0.6297, 0.3508], ["Sr", 0.8335, 0.404, 0.4063], ["O", 0.2352, 0.7704, 0.6128], ["O", 0.0891, 0.1638, 0.7625], ["H", 0.5118, 0.7467, 0.2258], ["H", 0.7669, 0.8833, 0.2016], ["H", 0.2389, 0.1813, 0.2384], ["H", 0.7619, 0.1776, 0.2014], ["H", 0.9768, 0.2282, 0.9006], ["H", 0.6396, 0.2288, 0.9023], ["H", 0.9498, 0.5202, 0.921], ["H", 0.2409, 0.2214, 0.888]]}, "definitions": "The barrier for holes is the channel's valence edge less the insulator's, and that for electrons is the insulator's conduction edge less the channel's. By our own rule, the glass's valence edge passes over one filled level for every 20 anions, which in oxides usually puts it 0.2 to 0.7 eV under the highest, and with nitrogen can put it further. Its conduction edge passes over up to as many empty levels that are spread over fewer than ten atoms.", "notes_on_the_results": {"caveats": ["Half or more of this design's stacks partly crystallised, so its mean barriers aren't those of a wholly amorphous insulator."]}, "run_times": ["r²SCAN and HSE06 on the channel in our DFT code, 2 runs (3 to 12 atoms): 10 to 58 s each on 16 vCPUs (AMD EPYC).", "melt, quench and vibrations of the glass with PET-MAD, 6 runs (100 atoms): 852 to 1,405 s each on 4 vCPUs (AMD EPYC, Intel Xeon).", "r²SCAN relaxation of the glass in our DFT code, 6 runs (100 atoms): 129 to 1,080 s each on 16 vCPUs (AMD EPYC, Intel Xeon).", "levels of the glass in our DFT code, once with HSE06 and twice with dielectric-dependent PBE0, 6 runs (100 atoms): 289 to 394 s each on 16 vCPUs (AMD EPYC, Intel Xeon).", "melt and quench of the film with PET-MAD, 16 runs (132 atoms): 1,066 to 2,037 s each on 4 vCPUs (AMD EPYC, Intel Xeon).", "relaxation of the sheet on the film with PET-MAD and D3, 16 runs (168 atoms): 141 to 569 s each on 4 vCPUs (AMD EPYC, Intel Xeon).", "r²SCAN+rVV10 relaxation of the stack in our DFT code, 15 runs (168 atoms): 93 to 195 s each on 16 vCPUs (AMD EPYC, Intel Xeon).", "r²SCAN+rVV10 relaxation of the stack in our DFT code, with no result as it stopped with an error, 2 runs: 279 to 289 s each on 16 vCPUs (AMD EPYC, Intel Xeon)."]}